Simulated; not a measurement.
{"formula": "MgTiZnGa", "space_group": "Pmmm", "property": "magnetic moments under pressure", "method": {"name": "r²SCAN, from cells of slightly less and more volume with the shape and atoms relaxed, at 0 K", "program": "dft", "known_error": "In our tests of r²SCAN on three strongly magnetic metals, the net moment's fall with pressure was within 12% of the measured one in two of them, but three times too small in YFe₂, and in 29 crystals whose d ln m/d ln V was 1 or more, another meta-GGA found no magnetic order in half, and typically differed by a factor of two in the rest."}, "notes": ["The remaining notes are on the crystal's structure and ground state.", "r²SCAN can give a metal moments that are too large, or that the real one lacks, and can choose the wrong order."], "values": {"log_moment_slope_with_log_volume": 2.71, "hydrostatic_bulk_modulus_GPa": 90.0}, "structure": {"cell": {"a": 3.816, "b": 4.021, "c": 4.189}, "sites": [["Mg", "1a", 0, 0, 0], ["Ti", "1g", 0, 0.5, 0.5], ["Zn", "1f", 0.5, 0.5, 0], ["Ga", "1d", 0.5, 0, 0.5]], "relaxed_in": "r²SCAN", "starting_structure": "a calculated one from the Alexandria database"}, "ground_state": {"method": "r²SCAN", "program": "dft", "energy_above_hull_meV_per_atom": 35, "magnetic_order": "antiferromagnetic"}, "notes_on_the_results": {"notes": ["With 2% less and more volume (steps of 0.02 in ln V), and the shape and atoms relaxed, in the same magnetic order, the pressure changes by +1.88 and −1.72 GPa, which is a bulk modulus of 90.0 GPa. Each 1% of volume changes a by 0.26%, b by 0.36% and c by 0.38%.", "The integral of the spin density's size, which is 0.23 μB per atom, changes by −5.34% when squeezed and by +5.52% when stretched, so d ln m/d ln V is 2.71."]}, "run_times": {"this_property": ["r²SCAN relaxation in a fixed cell, 6 runs (8 atoms, 660 k-points, spin-polarised, 1 step): 7 to 19 s each on 16 vCPUs, summing to 75 s."]}}